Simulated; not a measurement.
{"formula": "GaRuF6", "space_group": "R-3", "property": "effective masses", "method": {"name": "r²SCAN without spin–orbit coupling or phonons, as the bare bands' conductivity masses, averaged over each edge's carriers at 300 K", "program": "The DFT code and BoltzTraP2 26.3.1"}, "notes": ["A carrier's mass is the harmonic mean over directions.", "The distance to the next band is the least at one k-point, among the states within 0.1 eV of the edge.", "A density-of-states mass is that of one band with both spins which would hold as many carriers.", "The moments are held in their order, which a real crystal may have lost at 300 K. Another order, even of nearly the same energy, can halve or double a heavy mass.", "Values are capped at 50 mₑ. A heavier mass is only rough, and the interpolation's noise can make it far too light.", "Coordinates of k are in the reciprocal axes of the conventional cell.", "The remaining notes are on the crystal's structure and ground state.", "r²SCAN can choose the wrong magnetic order, or give one to a crystal that really has none."], "caution": "Some of these results are doubtful; see the notes after them.", "values": {"electron_mass_mₑ": "over 50", "electron_masses_by_direction_mₑ": {"in the ab plane": "over 50", "along c": 46}, "electron_density_of_states_mass_mₑ": 26, "effective_density_of_conduction_states_at_300_K_per_cm3": 3.4e+21, "conduction_bottom_at": "zone-boundary point k = (0.5, 0, 0.5)", "distance_to_the_next_conduction_band_of_its_spin_eV": 1.25, "distance_to_the_conduction_bottom_of_the_other_spin_eV": 1.0, "hole_mass_mₑ": 18, "hole_masses_by_direction_mₑ": {"in the ab plane": 14, "along c": 43}, "hole_density_of_states_mass_mₑ": 27, "effective_density_of_valence_states_at_300_K_per_cm3": 3.5e+21, "valence_top_at": "near k = (0.03, 0.24, 0.88)", "distance_to_the_next_valence_band_of_its_spin_eV": 0.0, "distance_to_the_valence_top_of_the_other_spin_eV": 0.42}, "structure": {"cell": {"a": 4.955, "c": 13.423}, "sites": [["Ga", "3a", 0, 0, 0], ["Ru", "3b", 0, 0, 0.5], ["F", "18f", 0.0107, 0.3638, 0.7474]], "relaxed_in": "r²SCAN", "starting_structure": "a calculated one from the Alexandria database"}, "ground_state": {"method": "r²SCAN", "program": "dft", "energy_above_hull_meV_per_atom": 30, "magnetic_order": "ferromagnetic", "kind_of_order_is_decided_in_this_method": false}, "notes_on_the_results": {"notes": ["Electrons, whose edge lies at the zone-boundary point k = (0.5, 0, 0.5): 89 mₑ in the ab plane and 46.1 along c, with a harmonic mean of 68. Their density-of-states mass, that of one band with both spins which would hold as many carriers as all their valleys do, is 26.2 mₑ. At the edge's own wavevector, the next band of its spin lies 1.75 eV higher. Among the states within 0.1 eV of the edge, that vertical distance falls to about 1.25 eV. The other spin's edge lies about 1.00 eV higher.", "The gap of these bands, 0.88 eV, is well under HSE06's, 2.80, so their edges may be other states than the real ones, or have other shapes.", "The remaining notes are on the crystal's structure and ground state.", "The magnetic order is undecided, since the lowest states are too close to rank with confidence.", "Without a U, the gap in r²SCAN of a compound with moments on an open d shell can be several times too narrow.", "The ground state leaves out spin–orbit coupling, which is strong on Ru, and can change or remove the moments, and with them the order and any gap."], "on_the_method": {"known_error": "We have no test on magnets or on bands as narrow as its electrons' and holes', whose masses depend strongly on the functional, and whose real carriers often hop as small polarons."}}, "run_times": {"this_property": ["r²SCAN single point with band energies, 4 runs (8 atoms, 8×8×8 k-mesh, spin-polarised): from 8 s (bands at 320 k-points) to 18 s (bands at 217 k-points) on 16 vCPUs, summing to 43 s.", "r²SCAN single point with band energies (8 atoms, 8×8×8 k-mesh, bands at 1 k-point, spin-polarised): 26 s on 4 vCPUs (Intel Xeon).", "BoltzTraP2, band interpolation and Boltzmann transport (8 atoms, 5 bands, 289 irreducible k-points): 5 s on 4 vCPUs (AMD EPYC).", "Together these used 14 vCPU-minutes."]}}